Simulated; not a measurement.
{"material": "amorphous Zn₄₀Ga₂₄Si₂₁Sn₁₅ oxide", "nominal_atomic_percent": {"Ga": 9.68, "O": 59.68, "Si": 8.47, "Sn": 6.05, "Zn": 16.13}, "how_its_cells_were_made": "The learned potential PET-MAD-S 1.6 cooled 6 melts of about 102 atoms (starting temperature 3300 to 4100 K) at 72 to 90 K/ps, with its pressure corrected to DFT's, to 45% of their starting temperature, and then to 300 K in a few ps. VASP, in r²SCAN+rVV10 without spin, then relaxed each glass's atoms and volume at 0 K. Springs kept the hot anions from pairing. So fast a quench leaves more disorder than a real glass has, and the composition may really crystallise or unmix.", "cells": 6, "density": {"method": "The volume that VASP's r²SCAN+rVV10 gave after the learned potential's quench.", "known_error": "It was 4% from the measured density (root mean square) in 45 oxide glasses and dense films.", "g_per_cm3": 4.84}, "thermal_conductivity": {"method": "Calculated by the harmonic theory of Allen and Feldman, in r²SCAN+rVV10 without spin, by our plane-wave PAW DFT code. That relaxed each cell's atoms again at its volume, to 0.003 eV/Å, and found its force constants by perturbation theory, at 500 eV and Γ. They were interpolated to 4×4×4 wavevectors, with the long-ranged forces of the Born charges. A mode's diffusivity sums its couplings to the others by the heat flux, and we gave that sum's delta function a Gaussian's standard deviation of 1.1 meV, which is four spacings of the lower half of the modes. The modes have Bose–Einstein statistics, and the structure is frozen at every temperature. Anharmonicity, the long free paths of sound waves, any electrons' heat and a film's interfaces are left out.", "known_error": "It usually reads low, and it failed its check on films. For about 55 bulk oxide glasses at room temperature, it gave a median 0.8 of the measured value, and 0.65 to 1.1 for eight in ten. About a quarter of those were measured as diffusivities, which we multiplied by our own heat capacities. For 19 oxide and nitride films the median was 0.8 too, but that range was 0.5 to 1.6, and it predicted the changes between one laboratory's films no better than assuming none. In–Zn and In–Ga–Zn oxides read 0.45 to 0.75, and no oxide of Hf or Zr could be checked. Other temperatures are nearly unchecked, and the cold values can be much lower still, as Si₃N₄'s was at 100 K.", "numerical_tests": "In tests on three to fourteen oxide cells each, other k-points, a higher cutoff or HSE06 moved the value at 300 K by under 2%. Twice the atoms moved Al₂O₃'s by 2%, and SiO₂'s by −1 ± 8%. VASP's force constants, with our own sum, agreed within 3% in two cells.", "at_300_k_w_per_m_k": 0.699, "its_standard_error_over_the_cells": 0.01, "by_cell_at_300_k_w_per_m_k": {"1": 0.703, "2": 0.636, "3": 0.689, "4": 0.717, "5": 0.714, "6": 0.735}, "thermal_diffusivity_at_300_k_mm2_per_s": 0.291, "by_temperature_w_per_m_k": {"100 K": 0.416, "150 K": 0.535, "200 K": 0.611, "250 K": 0.663, "300 K": 0.699, "400 K": 0.744, "500 K": 0.77, "600 K": 0.786}}, "minimum_thermal_conductivity": {"method": "Cahill and Pohl's formula, for comparison, with the speeds of sound from Voigt's averages of VASP's r²SCAN+rVV10 elastic constants. For those a learned potential proposed how the ions follow a strain.", "known_error": "For about 75 oxides and nitrides, the value at 300 K was a median 1.0 times the measured one, and 0.7 to 1.6 for eight in ten. Such cells' Young's moduli average about a fifth under the measured ones, so the speeds are probably a tenth low.", "longitudinal_and_transverse_speeds_km_per_s": [5.13, 2.63], "at_300_k_w_per_m_k": 0.95, "at_high_temperature_w_per_m_k": 1.1}, "thermodynamics": {"method": "Our harmonic sums over the same r²SCAN+rVV10 modes of our DFT code, at constant volume.", "known_error": "They weren't checked against measurements. They leave out anharmonicity, expansion, the glass transition and the configurational entropy.", "heat_capacity_j_per_g_k": {"100 K": 0.216, "150 K": 0.315, "200 K": 0.392, "250 K": 0.451, "300 K": 0.496, "400 K": 0.558, "500 K": 0.595, "600 K": 0.619}, "vibrational_entropy_at_300_k_j_per_k_and_mole_of_atoms": 19.7, "zero_point_energy_mev_per_atom": 74.4}, "vibrations": {"method": "Our sums over the same harmonic r²SCAN+rVV10 modes and Allen–Feldman diffusivities of our DFT code, with the cells pooled. A participation ratio is 1 where all atoms share a mode's energy equally.", "known_error": "They weren't checked against measurements. In four cells of various glasses, VASP's wavenumbers agreed within about 5 cm⁻¹ (root mean square). So small a cell describes the lowest band poorly, and overstates a localised mode's participation ratio.", "columns": ["per cent of the modes", "their mean diffusivity in mm²/s", "per cent of the conductivity at 300 K", "their mean participation ratio at Γ", "per cent of the infrared intensity at Γ, by the Born charges of every cell"], "by_wavenumber_per_cm": {"0 to 100": [9.8, 0.546, 25.0, 0.26, 1.0], "100 to 200": [19.8, 0.393, 35.4, 0.36, 4.5], "200 to 300": [15.3, 0.277, 17.9, 0.39, 8.5], "300 to 400": [11.7, 0.175, 7.7, 0.31, 10.3], "400 to 500": [10.5, 0.156, 5.3, 0.24, 15.5], "500 to 600": [10.6, 0.176, 5.1, 0.22, 14.7], "600 to 700": [7.4, 0.123, 2.1, 0.14, 9.3], "700 to 800": [4.7, 0.061, 0.5, 0.07, 5.6], "800 to 900": [3.3, 0.06, 0.3, 0.06, 8.4], "900 to 1000": [4.1, 0.097, 0.4, 0.08, 12.0], "1000 to 1100": [2.6, 0.104, 0.2, 0.06, 9.1], "1100 to 1200": [0.2, 0.028, 0.0, 0.02, 0.9]}}, "dielectric_response": {"method": "Perturbation theory in r²SCAN+rVV10 by our DFT code, on a shifted 2×2×2 mesh, with the ions' part from the harmonic modes at Γ. One soft mode can dominate that part in a cell, so these are medians over every cell.", "known_error": "These weren't themselves checked against measurements. In 356 oxide cells both constants were a median 2% above those of a method in VASP, whose static constant erred by about 25% against measured oxides. That one was 1.6 to 1.8 times too high for five of nine films with much La or Zr, and only 0.4 to 0.6 of the four highest measured constants, those of Nb₂O₅, SrTa₂O₆, LaLuO₃ and a bismuth borate.", "electronic_dielectric_constant": 3.41, "static_dielectric_constant": 11.1, "mean_born_charges_e": {"Ga": 2.9, "O": -1.9, "Si": 3.26, "Sn": 3.86, "Zn": 2.13}}, "run_times": ["r²SCAN+rVV10 relaxation, perturbation theory with a field and Allen–Feldman sums in our DFT code, 6 runs (99 to 104 atoms): 491 to 633 s each on 16 vCPUs (AMD EPYC)."]}